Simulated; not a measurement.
{"formula": "CaSnGe", "space_group": "P3m1", "property": "orbital make-up of the electronic states", "method": {"name": "r²SCAN, with Löwdin's projections of the states", "program": "our DFT code", "known_error": "In our tests on 61 crystals, our DFT code and VASP agreed within 0.05 eV on a centre and 1 point on a share nine times in ten, but another choice of orbitals often changes a share by 10 to 60% of itself, and typically moves a centre by 0.1 eV, or by 0.3 for an early metal's d and 0.7 for a metal's p."}, "notes": ["Our DFT code projects the states on free atoms' orbitals, made orthogonal by Löwdin's method, and our own script averages over energy, so counts and shares are approximate.", "A shell's centre is the mean energy of the middle 80% of its filled states, over all its element's atoms, and its marks are the means around their 10% and 90% points. Its count includes its share of the bonds, so a formally empty shell has one too.", "Energies are from the Fermi level, and states are counted down to −17 eV. A shell may have gaps between its marks, so its centre is a mean and needn't be a level. Weight in a distant band can pull a mark far out, and the centre too.", "Densities of states are of both spins, and are converged to about 5%, except beside narrow peaks and in dips. Those at the Fermi level are averaged over about 0.1 eV, so beside a steep edge they take in its tail.", "The rest of the states lies in shells that aren't named, such as most elements' outer s, or in no orbital, as between the atoms. Most metals' empty p shells aren't projected on, so their neighbours' counts and shares take in part of that weight.", "The empty d shell of Ca is projected on for the shares, and not for the counts.", "The d shell of Ca is wide enough to take in part of the neighbours' states, so its weight at the Fermi level can be too high.", "These states are calculated without spin–orbit coupling, which would split Sn 5p."], "values": {"filled_shells": {"Sn 5s": {"electrons_per_atom": 1.5, "centre_eV": -8.05, "lower_mark_eV": -11.1, "upper_mark_eV": -3.9}, "Sn 5p": {"electrons_per_atom": 2.9, "centre_eV": -3.49, "lower_mark_eV": -8.4, "upper_mark_eV": -1.7}, "Ge 4s": {"electrons_per_atom": 1.5, "centre_eV": -9.23, "lower_mark_eV": -11.3, "upper_mark_eV": -5.0}, "Ge 4p": {"electrons_per_atom": 3.3, "centre_eV": -3.39, "lower_mark_eV": -7.4, "upper_mark_eV": -1.6}}, "states_at_the_fermi_level_per_eV_per_atom": 0.078, "mean_states_per_eV_per_atom_in_ranges_from_the_fermi_level": {"−1.5 to 0 eV": 0.12, "−0.3 to 0 eV": 0.037, "0 to 0.3 eV": 0.16, "0 to 1.5 eV": 0.68}, "shares_at_the_fermi_level_percent": {"Ge 4p": 26, "Sn 5p": 21, "Ca 3d": 14, "Sn 5s": 11, "Ge 4s": 9, "the rest": 18}, "states_at_the_fermi_level_per_eV_per_atom_of_its_element": {"Ca 3d": 0.032, "Sn 5s": 0.026, "Sn 5p": 0.05, "Ge 4s": 0.022, "Ge 4p": 0.06}}, "structure": {"cell": {"a": 4.228, "c": 5.194}, "sites": [["Ca", "1a", 0, 0, 0], ["Sn", "1b", "1/3", "2/3", 0.4352], ["Ge", "1c", "2/3", "1/3", 0.6665]], "relaxed_in": "r²SCAN", "starting_structure": "a calculated one from the Alexandria database"}, "ground_state": {"method": "r²SCAN", "program": "our DFT code", "energy_above_hull_meV_per_atom": 41, "magnetic_order": "none"}, "notes_on_the_results": {"notes": ["Within 1.5 eV of the Fermi level the density of states, per eV and atom and averaged over about 0.1 eV, is highest (1.31) at +0.85 eV. It stays above half of that from +0.63 to +1.23 eV. Within 1.5 eV of the Fermi level it is lowest (0.033) at −0.20 eV."]}, "run_times": {"this_property": ["Our DFT code, r²SCAN single point with density of states, 2 runs (3 atoms, 700 k-points, 4,212-point k-mesh for the density of states): 34 s each on 4 vCPUs (AMD EPYC).", "Of these, the runs added for the analysis of the shells (methods run: r²SCAN) used 2.3 vCPU-minutes.", "Of these, the runs added for the analysis of the Fermi level (methods run: r²SCAN) used 2.3 vCPU-minutes.", "A calculation may also rest on runs that weren't added for it."]}}